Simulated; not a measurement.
{"formula": "La2Si2O7", "space_group": "P-1", "property": "point defect", "of": {"defect": "O vacancy", "site": ["O", "2i", 0.0608, 0.9817, 0.1499]}, "method": {"name": "DD-RSH-CAM supercell at one k-point, with the atoms relaxed from where r²SCAN left them after a search in PBEsol, and corrected for its size, with r²SCAN's changes of energy in a larger supercell of 176 atoms", "program": "VASP 6.6.1, with our DFT code for the band gap and the permittivities, and pydefect 0.10.1 for the correction", "known_error": "Seven anion vacancies' levels were 0.2 eV from measured ones on average; those tests had no larger supercell and no relaxation in the hybrid."}, "notes": ["An element's sites are numbered in the order in which the structure lists them.", "In our tests on nine oxides of Zn, Cd or main-group metals, DD-RSH-CAM's gap was always wider than the measured one, by 0.7 eV on average. So this gap may be too wide, and levels may lie nearer one edge or both than is given.", "The remaining notes are on the crystal's structure and ground state.", "The gap in r²SCAN is typically 20 to 30% too narrow, by our tests."], "caution": "Some of these results are doubtful; see the notes after them.", "structure": {"cell": {"a": 6.82, "b": 6.875, "c": 12.517, "alpha": 82.84, "beta": 88.3, "gamma": 88.88}, "sites": [["La", "2i", 0.0809, 0.3337, 0.1558], ["La", "2i", 0.2377, 0.7152, 0.3517], ["La", "2i", 0.3226, 0.2631, 0.8615], ["La", "2i", 0.3692, 0.8671, 0.6394], ["Si", "2i", 0.1625, 0.8141, 0.0885], ["Si", "2i", 0.1634, 0.1942, 0.4118], ["Si", "2i", 0.2268, 0.3956, 0.6068], ["Si", "2i", 0.4302, 0.7844, 0.8962], ["O", "2i", 0.0037, 0.3266, 0.9517], ["O", "2i", 0.0182, 0.8663, 0.6546], ["O", "2i", 0.0608, 0.9817, 0.1499], ["O", "2i", 0.0766, 0.4155, 0.7086], ["O", "2i", 0.0926, 0.2832, 0.5242], ["O", "2i", 0.2937, 0.6384, 0.8385], ["O", "2i", 0.2974, 0.3521, 0.3363], ["O", "2i", 0.2995, 0.9035, 0.9827], ["O", "2i", 0.3035, 0.5971, 0.5423], ["O", "2i", 0.3085, 0.67, 0.1655], ["O", "2i", 0.3072, 0.0053, 0.447], ["O", "2i", 0.3804, 0.3151, 0.045], ["O", "2i", 0.4026, 0.2505, 0.6531], ["O", "2i", 0.4886, 0.9621, 0.8039]], "relaxed_in": "r²SCAN", "starting_structure": "a measured one from the Crystallography Open Database"}, "values": {"host_band_gap_eV": 8.55, "stable_charges": [2, 1, 0, -1, -2], "further_charges_may_be_stable": true, "transition_levels": [{"charges": "+2/+1", "above_valence_band_eV": 3.89, "below_conduction_band_eV": 4.66}, {"charges": "+1/0", "above_valence_band_eV": 4.67, "below_conduction_band_eV": 3.88}, {"charges": "0/-1", "above_valence_band_eV": 7.36, "below_conduction_band_eV": 1.19}, {"charges": "-1/-2", "above_valence_band_eV": 7.64, "below_conduction_band_eV": 0.92}], "capture_of_a_carrier": {"charge_before": 2, "captures": "electron", "zero_phonon_line_eV": 4.66, "relaxation_energy_eV": 2.42, "mean_phonon_energy_meV": 51, "huang_rhys_factor": 47.6, "classical_barrier_to_nonradiative_capture_eV": 0.52, "emission_peak_if_radiative_eV": 2.24, "emission_width_at_300_K_eV": 0.95}}, "ground_state": {"method": "r²SCAN", "program": "our DFT code", "energy_above_hull_meV_per_atom": 0, "magnetic_order": "none"}, "notes_on_the_results": {"notes": ["Charges from +2 to −2 were calculated, in a supercell of 88 atoms whose images lie 9.6 Å apart. There, at one mean-value k-point, away from Γ, VASP relaxed 33 defect structures with PBEsol, and then, with r²SCAN, the best at each charge that the defect held. A relaxation stops, often at its first step in the second functional, once it is predicted to gain under 4 meV more in the first or 8 meV in the second, and that gain is counted. One that runs out of steps may have up to 50 meV left. The size correction (after Kumagai and Oba) uses a static permittivity of 12.8 to 15.3 by axis. Each of three sites of O had its own search through the charges. The numbers here are for the site O3, on which the defect costs least in r²SCAN, to within 0.1 eV, in mid-gap. Of the 14 sites that O has, only three were calculated.", "VASP then relaxed the perfect cell and five of the defect's structures in DD-RSH-CAM, on the same lattice. The perfect cell's atoms moved by up to 0.10 Å, which gained 0.44 eV, and the defect's structures were given the same moves beforehand. The valence-band top is the perfect cell's highest level, moved by r²SCAN's step from its k-point to the true top. The gap of 8.55 eV is DD-RSH-CAM's by our DFT code on r²SCAN's structure, plus the 0.02 eV by which relaxing widened it at the cell's k-point. DD-RSH-CAM's share of exact exchange falls from 100% at short range to 29% at long range, which is the inverse of the crystal's electronic permittivity, and is half way between at 0.3 Å.", "With r²SCAN, VASP also relaxed the states that are stable or nearly so in a larger supercell, of 176 atoms whose images lie 13.8 Å apart, and corrected them likewise. That changed their energies by −0.09 eV at +2, −0.02 eV at +1, +0.01 eV at 0, −0.01 eV at −1 and −0.06 eV at −2. DD-RSH-CAM wasn't run in that cell, and its energies at those charges are given the same changes.", "As the Fermi level rises through the gap, the defect's charge goes from +2 to +1, then 0, then −1, then −2. (+2/+1) lies 3.89 eV above the valence-band top and 4.66 eV below the conduction-band bottom. (+1/0) lies 4.67 eV above the valence-band top and 3.88 eV below the conduction-band bottom. (0/−1) lies 7.36 eV above the valence-band top and 1.19 eV below the conduction-band bottom. (−1/−2) lies 7.64 eV above the valence-band top and 0.92 eV below the conduction-band bottom.", "Counting from the valence-band top, the study from r²SCAN's energies, in HSE06's gap of 6.8 eV, has (+2/+1) at 2.61 eV; (+1/0) at 3.39 eV; (0/−1) at 5.92 eV; (−1/−2) at 6.38 eV. That puts (+2/+1) 4.23 eV, (+1/0) 3.45 eV, (0/−1) 0.92 eV and (−1/−2) 0.46 eV below HSE06's conduction-band bottom.", "At a charge of +2, its nearest Si (at first 1.58 Å away) moves about 0.55 Å outwards. At a charge of +1, with one unpaired electron and 46% of the atoms' spin on one Si, its nearest Si (at first 1.58 Å away) moves about 0.05 Å outwards. At a charge of 0, its nearest Si (at first 1.58 Å away) moves about 0.15 Å inwards. At a charge of −1, with one unpaired electron and 77% of the atoms' spin on three La, its nearest Si (at first 1.58 Å away) moves about 0.2 Å inwards. At a charge of −2, its nearest Si (at first 1.58 Å away) moves about 0.2 Å inwards.", "The defect's own relaxation in DD-RSH-CAM gained 0.06 eV at +2, 0.03 eV at +1, 0.03 eV at 0, 0.05 eV at −1 and 0.13 eV at −2.", "At a charge of +2 the defect can capture an electron from the conduction-band bottom, which frees 4.66 eV. The atoms then move, by 4.2 amu^½ Å in mass-weighted distance, and give 2.42 eV to phonons, so the emission peaks at 2.24 eV. Of that relaxation, 0.41 eV is the correction for the cell's size, mostly for the ions' polarisation beyond it. The motion and its forces are only those within the cell. By the forces that set off that motion, the phonons' mean energy is 51 meV, and so the Huang–Rhys factor is 48. That makes the band 0.83 eV wide at half its height in the cold, and 0.95 eV at 300 K. The two states' parabolas cross 0.52 eV up, which is the classical barrier to capture without light. Any error in DD-RSH-CAM's gap passes into these energies. Stiff modes rule the phonons' mean energy, so the Huang–Rhys factor is a lower bound. This hybrid's light wasn't checked against measurement.", "Much of the conduction-band bottom lies on La, whose 4f levels r²SCAN misplaces, so the defect's levels are less sure than usual.", "The levels on the other sites are only for information, and are from r²SCAN's energies in the first supercell, counted from HSE06's valence-band top. On O12 it costs 0.17 eV more in mid-gap, and has (+2/0) at 3.24 eV; (0/−1) at 6.17 eV; (−1/−2) at 6.43 eV. On O8 it costs 0.07 eV less in mid-gap, and has (+2/0) at 2.41 eV; (0/−2) at 5.98 eV. Another site is within 0.1 eV of the cheapest somewhere in the gap, and its donor and deepest levels may differ from the reported site's by over 0.25 eV, so the real crystal may have both sites' levels.", "The study in r²SCAN has these doubts, which the hybrid hasn't tested. At a charge of +2, the Si that has lost its O may regain a fourth bond by sharing an anion from nearby. Two thirds of such vacancies relaxed to that form in our runs, but no starting structure had it, and this one may have missed it. Of eight that missed it and were repeated in a larger supercell, two reached it there, in zircon-type YVO₄ and ScVO₄, and their energies fell by 1.7 and 1.0 eV. So here the energy at +2 may be too high, and a level too low or missing."]}, "run_times": {"this_property": ["Our DFT code, r²SCAN DFPT permittivity and Born charges with their ground state (44 atoms, 16 k-points, further k-points of its own for the field's response): 4 s on one H100 GPU.", "Our DFT code, RPA@r²SCAN dielectric matrix at one q-point with its ground state (44 atoms, 2 k-points, 2,428 empty bands, 100 eV screening cutoff): 2.8 min on 16 vCPUs (AMD EPYC).", "Our DFT code, DD-RSH-CAM single point (44 atoms, 12 k-points): 10 min on 16 vCPUs (Intel Xeon).", "Our DFT code, DD-RSH-CAM's screened stand-in single point with band energies (44 atoms, 12 k-points, bands at 8 k-points): 11 min on 16 vCPUs (AMD EPYC).", "Our DFT code, r²SCAN single point (44 atoms, 16 k-points): 25 s on 4 vCPUs (Intel Xeon 6975P-C).", "Our DFT code, HSE06 single point with band energies (44 atoms, 12 k-points, bands at 8 k-points): 15 min on 16 vCPUs (AMD EPYC).", "Our DFT code, r²SCAN single point with band energies (44 atoms, 36 k-points, bands at 4 k-points): 16 s on 16 vCPUs (AMD EPYC).", "Our DFT code, r²SCAN DFPT Γ-point phonons, permittivity and Born charges with their ground state (44 atoms, 16 k-points, further k-points of its own for the field's response): 1.8 min on 16 vCPUs (AMD EPYC).", "pydefect, finite-size charge corrections, 48 runs: 2 to 3 s each on 4 vCPUs, summing to 2.1 min.", "Its runs, timed or not, include those on the perfect crystal, and the semilocal search for the defect's structures."]}}